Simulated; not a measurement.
{"formula": "RbBiMnCl6", "space_group": "P-31c", "property": "orbital make-up of the electronic states", "method": {"name": "r²SCAN+U+rVV10 (U = 1.7 eV on Mn), with Löwdin's projections of the states", "program": "our DFT code", "known_error": "In our tests on eleven compounds of Cr to Ni, VASP's U, which acts on other orbitals than our DFT code's, gave the d states 1 to 9 points more of the valence edge, in one made the lowest empty state another band's, and moved the d states' centre up by up to 0.4 eV and the anion's p down by up to 0.6 in the five where those were compared, while another choice of orbitals often changes a share by 10 to 60% of itself."}, "notes": ["Our DFT code projects the states on free atoms' orbitals, made orthogonal by Löwdin's method, and our own script averages over energy, so counts and shares are approximate.", "A shell's centre is the mean energy of the middle 80% of its filled states, over all its element's atoms, and its marks are the means around their 10% and 90% points. Its count includes its share of the bonds, so a formally empty shell has one too.", "Energies are from the valence-band top, and states are counted down to −12 eV, or −17 for Rb 4p, Bi 6s, Bi 6p and Cl 3p. A shell may have gaps between its marks, so its centre is a mean and needn't be a level. Weight in a distant band can pull a mark far out, and the centre too.", "The U lowers the filled states of the shell that it acts on and raises the empty ones, so these figures depend on its size.", "The shares of the highest filled and the lowest empty state are means over any states that are degenerate with them. Those within 0.3 eV can differ, since a flatter band nearby can outweigh that state.", "The rest of the states lies in shells that aren't named, such as most elements' outer s, or in no orbital, as between the atoms. Most metals' empty p shells aren't projected on, so their neighbours' counts and shares take in part of that weight.", "These states are calculated without spin–orbit coupling, which would split Bi 6p and Rb 4p.", "The remaining notes are on the crystal's structure and ground state.", "In our tests on five chlorides and bromides, the gap in r²SCAN with a U was up to 1.5 eV too narrow.", "With spin–orbit coupling a gap in r²SCAN+U+rVV10 is usually too narrow, so it needn't be nearer the real one than the gap without.", "r²SCAN+U+rVV10 can choose the wrong magnetic order, or give one to a crystal that really has none."], "caution": "The crystal's structure or ground state is in some doubt; see the notes after the results.", "structure": {"cell": {"a": 6.863, "c": 13.882}, "sites": [["Rb", "2b", 0, 0, 0], ["Bi", "2c", "1/3", "2/3", 0.25], ["Mn", "2d", "2/3", "1/3", 0.25], ["Cl", "12i", 0.0189, 0.3829, 0.6419]], "relaxed_in": "r²SCAN+U+rVV10 (U = 1.7 eV on Mn)", "starting_structure": "a calculated one from the Alexandria database"}, "values": {"filled_shells": {"Rb 4p": {"electrons_per_atom": 6.0, "centre_eV": -8.95, "lower_mark_eV": -9.0, "upper_mark_eV": -8.9}, "Bi 6s": {"electrons_per_atom": 2.0, "centre_eV": -8.95, "lower_mark_eV": -12.9, "upper_mark_eV": -1.4}, "Bi 6p": {"electrons_per_atom": 1.8, "centre_eV": null, "lower_mark_eV": null, "upper_mark_eV": -2.5}, "Mn 3d": {"electrons_per_atom": 5.2, "centre_eV": -2.48, "lower_mark_eV": -3.8, "upper_mark_eV": -0.3}, "Cl 3p": {"electrons_per_atom": 5.6, "centre_eV": -1.98, "lower_mark_eV": -3.6, "upper_mark_eV": -0.8}}, "shares_within_0.3_eV_of_the_valence_band_top_percent": {"Cl 3p": 63, "Mn 3d": 35, "Bi 6p": 1, "the rest": 2}, "shares_within_0.3_eV_of_the_conduction_band_bottom_percent": {"Bi 6p": 64, "Cl 3p": 22, "Mn 3d": 3, "the rest": 11}, "shares_of_the_highest_filled_state_percent": {"Cl 3p": 64, "Mn 3d": 35, "the rest": 1}, "shares_of_the_lowest_empty_state_percent": {"Bi 6p": 62, "Cl 3p": 20, "the rest": 18}, "other_spins_edge_below_the_valence_band_top_eV": 0.37, "other_spins_edge_above_the_conduction_band_bottom_eV": 0.07, "top_and_bottom_have_opposite_spins": false}, "ground_state": {"method": "r²SCAN+U+rVV10", "program": "our DFT code", "energy_above_hull_meV_per_atom": 23, "magnetic_order": "ferromagnetic", "kind_of_order_is_decided_in_this_method": false}, "notes_on_the_results": {"notes": ["Part of Bi 6p lies far down, among the s bands, which pull its lower mark down to −14.3 eV, and can pull its centre too, which comes out at −4.83 eV, so neither is given as a value.", "The highest energy at which Rb 4p holds most of the states is −8.85 eV, and the next band begins 4.90 eV above that.", "The remaining notes are on the crystal's structure and ground state.", "The magnetic order is undecided, since the lowest states are too close to rank with confidence.", "The gap depends on the order: in r²SCAN+U+rVV10 and on the same k-points, another state, with opposed spins and no net moment, has a gap that is 0.05 eV wider."]}, "run_times": {"this_property": ["Our DFT code, r²SCAN+U+rVV10 single point with density of states (18 atoms, 75 k-points, 400-point k-mesh for the density of states, spin-polarised): 90 s on 16 vCPUs (Intel Xeon)."]}}